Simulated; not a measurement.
{"series": "A surface atom desorbs with its end groups (the earlier steps: 2 × HCl on one cation; what leaves with it: Cl₂)", "what_changes": "the surface and its site", "about": "These values are gathered from the members' own records, and the series may have further members that aren't given here. A pair of members is compared in the methods that have both. The methods disagree on it if two put it in opposite orders, each by more than any stated margin, and it's otherwise too close to tell if one is within that margin. Signs are counted likewise. A percentage is null where the mean size is within the margin. Agreement between methods doesn't show that they're right.", "quantities": [{"quantity": "the largest rise on the whole way from the reactants to the products, any desorption included, in eV", "methods_and_checks": ["Plane-wave PAW DFT on slabs in the DFT code, with no zero-point terms. A learned potential proposed the structures, r²SCAN+rVV10 converged them, and any other method is a single point on those. This sort of step hasn't been checked against measurements. Where 17 saddles from the same search were set against experiments, mostly for small molecules on silicon and metals, r²SCAN+rVV10's energy from the gas was off by 0.38 eV on average (70% of their mean size), and too low in 16. RPBE has no dispersion term, so can put a state that dispersion binds, as it does a large adsorbed molecule, far too high. The methods' agreement is therefore also counted without it."], "members": [{"member": "bare amorphous InGaZnO₄; Zn", "note": "Its own record lists a doubt. It's at Zn62, which its earlier steps chose, so other members may be at other sites of the glass.", "r²SCAN+rVV10": 2.28, "HSE06-D3(BJ)": 2.18, "rev-vdW-DF2": 1.68, "RPBE": 0.45, "ωB97M-V": 2.23}, {"member": "bare zinc-blende ZnS(110); Zn", "note": "No saddle was found.", "r²SCAN+rVV10": 1.24, "HSE06-D3(BJ)": 1.32, "rev-vdW-DF2": 0.95, "RPBE": 0.19, "ωB97M-V": 1.13}], "agreement": {"margin": 0.03, "all methods but RPBE": {"on_each_member's_sign": {"agree": 2, "disagree": 0}, "on_each_pair's_order": {"agree": 1, "disagree": 0}}, "all methods": {"on_each_member's_sign": {"agree": 2, "disagree": 0}, "on_each_pair's_order": {"agree": 1, "disagree": 0}}, "HSE06-D3(BJ) against r²SCAN+rVV10": {"on_each_member's_sign": {"agree": 2, "disagree": 0}, "on_each_pair's_order": {"agree": 1, "disagree": 0}, "mean_difference": -0.01, "mean_absolute_difference_as_percent_of_the_mean_size": 5.1, "mean_absolute_difference_in_changes_between_members_as_percent_of_their_mean_size": 17.3}, "rev-vdW-DF2 against r²SCAN+rVV10": {"on_each_member's_sign": {"agree": 2, "disagree": 0}, "on_each_pair's_order": {"agree": 1, "disagree": 0}, "mean_difference": -0.445, "mean_absolute_difference_as_percent_of_the_mean_size": 25.3, "mean_absolute_difference_in_changes_between_members_as_percent_of_their_mean_size": 29.8}, "ωB97M-V against r²SCAN+rVV10": {"on_each_member's_sign": {"agree": 2, "disagree": 0}, "on_each_pair's_order": {"agree": 1, "disagree": 0}, "mean_difference": -0.08, "mean_absolute_difference_as_percent_of_the_mean_size": 4.5, "mean_absolute_difference_in_changes_between_members_as_percent_of_their_mean_size": 5.8}, "RPBE against r²SCAN+rVV10": {"on_each_member's_sign": {"agree": 2, "disagree": 0}, "on_each_pair's_order": {"agree": 1, "disagree": 0}, "mean_difference": -1.44, "mean_absolute_difference_as_percent_of_the_mean_size": 81.8, "mean_absolute_difference_in_changes_between_members_as_percent_of_their_mean_size": 75.0}}}, {"quantity": "the reaction energy, in eV", "methods_and_checks": ["Plane-wave PAW DFT on slabs in the DFT code, with no zero-point terms. A learned potential proposed the structures, r²SCAN+rVV10 converged them, and any other method is a single point on those. This sort of step hasn't been checked against measurements. Where 17 saddles from the same search were set against experiments, mostly for small molecules on silicon and metals, r²SCAN+rVV10's energy from the gas was off by 0.38 eV on average (70% of their mean size), and too low in 16. RPBE has no dispersion term, so can put a state that dispersion binds, as it does a large adsorbed molecule, far too high. The methods' agreement is therefore also counted without it."], "members": [{"member": "bare amorphous InGaZnO₄; Zn", "note": "Its own record lists a doubt. It's at Zn62, which its earlier steps chose, so other members may be at other sites of the glass. This value counts from a form of the surface 0.33 eV below the prepared one in r²SCAN+rVV10. ", "r²SCAN+rVV10": 2.28, "HSE06-D3(BJ)": 2.18, "rev-vdW-DF2": 1.67, "RPBE": 0.44, "ωB97M-V": 2.23}, {"member": "bare zinc-blende ZnS(110); Zn", "r²SCAN+rVV10": 1.24, "HSE06-D3(BJ)": 1.32, "rev-vdW-DF2": 0.95, "RPBE": 0.19, "ωB97M-V": 1.13}], "agreement": {"margin": 0.03, "all methods but RPBE": {"on_each_member's_sign": {"agree": 2, "disagree": 0}, "on_each_pair's_order": {"agree": 1, "disagree": 0}}, "all methods": {"on_each_member's_sign": {"agree": 2, "disagree": 0}, "on_each_pair's_order": {"agree": 1, "disagree": 0}}, "HSE06-D3(BJ) against r²SCAN+rVV10": {"on_each_member's_sign": {"agree": 2, "disagree": 0}, "on_each_pair's_order": {"agree": 1, "disagree": 0}, "mean_difference": -0.01, "mean_absolute_difference_as_percent_of_the_mean_size": 5.1, "mean_absolute_difference_in_changes_between_members_as_percent_of_their_mean_size": 17.3}, "rev-vdW-DF2 against r²SCAN+rVV10": {"on_each_member's_sign": {"agree": 2, "disagree": 0}, "on_each_pair's_order": {"agree": 1, "disagree": 0}, "mean_difference": -0.45, "mean_absolute_difference_as_percent_of_the_mean_size": 25.6, "mean_absolute_difference_in_changes_between_members_as_percent_of_their_mean_size": 30.8}, "ωB97M-V against r²SCAN+rVV10": {"on_each_member's_sign": {"agree": 2, "disagree": 0}, "on_each_pair's_order": {"agree": 1, "disagree": 0}, "mean_difference": -0.08, "mean_absolute_difference_as_percent_of_the_mean_size": 4.5, "mean_absolute_difference_in_changes_between_members_as_percent_of_their_mean_size": 5.8}, "RPBE against r²SCAN+rVV10": {"on_each_member's_sign": {"agree": 2, "disagree": 0}, "on_each_pair's_order": {"agree": 1, "disagree": 0}, "mean_difference": -1.44, "mean_absolute_difference_as_percent_of_the_mean_size": 82.1, "mean_absolute_difference_in_changes_between_members_as_percent_of_their_mean_size": 76.0}}}]}